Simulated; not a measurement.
{"formula": "Y3IrGa3", "space_group": "C2/m", "property": "Bader charges", "method": {"name": "r²SCAN, with Bader's analysis of the density", "program": "our DFT code", "known_error": "In our tests on over 100 crystals, our DFT code's and VASP's mean charges of an element differed by 0.01 e in the median, and by about 0.3 e at most, in perchlorates, where our DFT code's match a calculation with all the electrons."}, "notes": ["Sites are numbered by element in the order of the structure's list, and are given only where an element's atoms differ by 0.05 e or more.", "A Bader charge is not an oxidation state: in a salt it's usually smaller, and in an alloy it also counts how the atoms share the space.", "Our own script averages the atoms' charges, and gives any maximum of the density on a bond between two like atoms of a non-metal or metalloid to those atoms.", "Electrons between the atoms, as in an electride, count as an atom's unless the density has a maximum there.", "The values leave out spin–orbit coupling."], "structure": {"cell": {"a": 10.829, "b": 4.282, "c": 14.052, "beta": 109.67}, "sites": [["Y", "4i", 0.028, 0, 0.3825], ["Y", "4i", 0.1051, 0, 0.922], ["Y", "4i", 0.2373, 0, 0.238], ["Ir", "4i", 0.2537, 0, 0.6014], ["Ga", "4i", 0.3616, 0, 0.4625], ["Ga", "4i", 0.3923, 0, 0.9241], ["Ga", "4i", 0.4666, 0, 0.7658]], "relaxed_in": "r²SCAN", "starting_structure": "a calculated one from the Alexandria database"}, "values": {"mean_charges_e": {"Y": 1.64, "Ir": -1.85, "Ga": -1.02}, "charges_of_unlike_sites_e": {"Y1": 1.68, "Y2": 1.59, "Y3": 1.64, "Ga1": -0.15, "Ga2": -1.55, "Ga3": -1.36}, "mean_basin_volumes_Å3": {"Y": 16.9, "Ir": 27.5, "Ga": 25.0}}, "ground_state": {"method": "r²SCAN", "program": "our DFT code", "energy_above_hull_meV_per_atom": 12, "magnetic_order": "none"}, "run_times": {"this_property": ["Our DFT code, r²SCAN single point with Bader charges (14 atoms, 288 k-points): 26 s on 16 vCPUs (AMD EPYC)."]}}